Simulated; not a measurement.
{"formula": "NbWMo", "space_group": "C2/m", "property": "relaxed structure and formation energy", "method": {"name": "r²SCAN", "program": "dft", "known_error": "On alloys and other crystals with few anions or none in our tests, it missed measured formation enthalpies by 0.05 eV per atom and volumes by 1.5% on average. Its competing phases and elements may have used any of our builds. Put on one zero, their energies agreed within 0.13 meV per atom in nine of ten, but about one magnetic run in fifty ended in another state."}, "notes": ["A learned potential took the relaxation's first steps, and DFT finished it. No distortion of lower symmetry was looked for, except any that an order of spins or orbitals brings, so the crystal may be unstable against one.", "The values with spin–orbit coupling rest on a further run, with no atom moved. All the others leave it out.", "The hull is built from a list of measured and predicted phases of these elements, in the same method. Most of those were relaxed by a learned potential and then loosely by DFT, which in a few left the potential's cell as it was.", "In our tests the cohesive energies of 22 transition metals missed by 0.4 eV per atom on average, and a compound carries its elements' errors in proportion.", "The states at the Fermi level are averaged over about 0.1 eV.", "The formation energy is relative to bcc Nb, bcc W and bcc Mo."], "structure": {"cell": {"a": 9.599, "b": 4.521, "c": 5.559, "beta": 125.28}, "sites": [["Nb", "4i", 0.1683, 0, 0.0822], ["W", "4i", 0.1643, 0, 0.5772], ["Mo", "4i", 0.4968, 0, 0.7463]], "relaxed_in": "r²SCAN", "before_relaxation": {"source": "a calculated one from the Alexandria database", "space_group": "C2/m", "cell": {"a": 9.642, "b": 4.541, "c": 5.576, "beta": 125.25}, "sites": [["Nb", "4i", 0.1681, 0, 0.0825], ["W", "4i", 0.1645, 0, 0.5778], ["Mo", "4i", 0.497, 0, 0.7465]]}}, "values": {"formation_energy_eV_per_atom": -0.069, "energy_above_hull_meV_per_atom": 37, "cohesive_energy_eV_per_atom": 6.75, "band_gap_eV": 0.0, "states_at_fermi_level_per_eV_per_atom": 0.46, "unenhanced_sommerfeld_coefficient_mJ_per_K2_per_mol_of_atoms": 1.08, "density_g_per_cm3": 12.57, "volume_Å3_per_atom": 16.41, "magnetic_order": "none", "formation_energy_with_spin_orbit_eV_per_atom": -0.06, "band_gap_with_spin_orbit_eV": 0.0, "states_at_fermi_level_with_spin_orbit_per_eV_per_atom": 0.46, "dimensions_of_bonding": 3, "is_polar": false, "nearest_neighbours_Å": {"W–Mo": 2.74, "Nb–W": 2.77}, "neighbours": {"Nb": "5 W (1 at 2.77, 3 at 2.79 and 1 at 3.18 Å), 6 Mo (3 at 2.78, 1 at 3.18 and 2 at 3.21 Å) and 3 Nb (1 at 2.80 and 2 at 3.17 Å)", "W": "6 Mo (3 at 2.74 to 2.76 and 3 at 3.21 to 3.25 Å), 3 W (1 at 2.75 and 2 at 3.19 Å) and 5 Nb (1 at 2.77, 3 at 2.79 and 1 at 3.18 Å)", "Mo": "6 W (3 at 2.74 to 2.76 and 3 at 3.21 to 3.25 Å), 2 Mo at 2.77 and 2.79 Å and 6 Nb (3 at 2.78, 1 at 3.18 and 2 at 3.21 Å)"}, "lowest_mixture_of_other_formulas": [{"formula": "Nb3W2Mo3", "space_group": "Immm", "share_of_atoms": 0.762, "formation_energy_eV_per_atom": -0.117, "structure_is_by_analogy": true}, {"formula": "NbW5", "space_group": "Cmmm", "share_of_atoms": 0.143, "formation_energy_eV_per_atom": -0.05, "structure_is_from": "Alexandria"}, {"formula": "NbWMo2", "space_group": "Fm-3m", "share_of_atoms": 0.095, "formation_energy_eV_per_atom": -0.107, "structure_is_from": "OQMD"}], "energy_above_that_mixture_meV_per_atom": 37}, "notes_on_the_results": {"notes": ["Another structure of this formula, one from Alexandria in space group I4mm, lies 23 meV per atom below the crystal. That structure has a formation energy of −0.092 eV per atom and 16.4 Å³ per atom, and is listed with 3 atoms in its primitive cell. On its own mesh of k-points, that structure's gap is zero in r²SCAN.", "No lower state came from starting with parallel or opposed spins."]}, "run_times": {"relaxation_and_ground_state": ["The learned potential PET-MAD, first guess at the structure, which DFT may not use (6 atoms): 11 s on 4 vCPUs (Intel Xeon).", "r²SCAN single point, 7 runs (6 atoms): from 10 s (384 k-points, light settings) to 34 s (972 k-points) on 4 vCPUs (Intel Xeon), summing to 2.7 min.", "r²SCAN single point, 4 runs (12 atoms, 192 k-points, spin-polarised, light settings): 10 to 20 s each on 16 vCPUs (Intel Xeon), summing to 54 s.", "r²SCAN relaxation, 2 runs (6 atoms): 7 s (384 k-points, 8 steps) and 19 s (972 k-points, 5 steps) on 16 vCPUs.", "r²SCAN single point with band energies (6 atoms, 480 k-points, bands at 578 k-points): 9 s on 16 vCPUs (Intel Xeon).", "r²SCAN single point with density of states (6 atoms, 240 k-points, 1,920-point k-mesh for the density of states): 8 s on 16 vCPUs (Intel Xeon).", "r²SCAN+SOC single point with density of states (6 atoms, 240 k-points, 1,920-point k-mesh for the density of states): 28 s on 16 vCPUs (Intel Xeon).", "Together these used 45 vCPU-minutes."]}}